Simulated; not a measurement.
{"formula": "BeAl2O4", "space_group": "Pnma", "property": "relaxed structure and ground state", "method": {"name": "vdW-DF-cx", "program": "VASP 6.6.1", "in_general": "The crystal is relaxed with density functional theory in VASP, a plane-wave PAW code, using vdW-DF-cx, a nonlocal van der Waals functional, with spin. DFT starts from a learned potential's guess (PET-MAD or PET-OMat) where that lies near the starting structure, and from the starting structure too where the guess goes far. A few collinear magnetic orders are tried wherever a moment survives, and the relaxation keeps the starting symmetry unless such an order lowers it. All this is at 0 K, for perfectly ordered crystals, without zero-point energy, spin–orbit coupling or a Hubbard U. VASP gives the energies, forces and stresses, and our own optimiser moves the atoms and the cell, with the stress corrected for the finite cutoff."}, "values": {"volume_Å3_per_atom": 8.25, "density_g_per_cm3": 3.65, "formation_energy_eV_per_atom": -3.105, "band_gap_eV": 6.36, "least_direct_gap_eV": 6.36, "magnetic_order": "none"}, "structure": {"cell": {"a": 9.446, "b": 5.5, "c": 4.447}, "sites": [["Be", "4c", 0.0926, 0.25, 0.4331], ["Al", "4a", 0, 0, 0], ["Al", "4c", 0.2726, 0.25, 0.9946], ["O", "4c", 0.0903, 0.25, 0.7867], ["O", "4c", 0.4331, 0.25, 0.2409], ["O", "8d", 0.1635, 0.0155, 0.2561]], "relaxed_in": "vdW-DF-cx", "starting_structure": "a measured one from the Crystallography Open Database", "before_relaxation": {"space_group": "Pnma", "cell": {"a": 9.396, "b": 5.471, "c": 4.424}, "sites": [["Be", "4c", 0.0929, 0.25, 0.4333], ["Al", "4a", 0, 0, 0], ["Al", "4c", 0.2731, 0.25, 0.9949], ["O", "4c", 0.0901, 0.25, 0.7874], ["O", "4c", 0.433, 0.25, 0.2422], ["O", "8d", 0.1631, 0.0154, 0.2568]]}}, "measured": ["Measured at 298 K: a = 9.396 Å, b = 5.471 Å and c = 4.424 Å (Hazen and Finger, Physics and Chemistry of Minerals, 1987; COD 9005861). The relaxed volume is 1.6% larger. In the measured cell, the relaxed fractional coordinates put every atom within 0.01 Å of its measured place."], "notes_on_the_results": {"notes": ["Relaxed BeAl₂O₄: space group Pnma, 28 atoms in the primitive cell, 8.25 Å³ per atom, 3.65 g/cm³", "Neighbours: Be has 4 O (1 at 1.57, 2 at 1.65 and 1 at 1.69 Å) [BeO₄ tetrahedron, angles 98 to 119°]. Al1 has 6 O (2 at 1.88, 2 at 1.90 and 2 at 1.92 Å) [AlO₆ octahedron, angles 83 to 97°]. Al2 has 6 O at 1.87 to 2.02 Å [AlO₆ octahedron, angles 79 to 100°]. O1 has 1 Be at 1.57 Å and 3 Al (2 at 1.88 and 1 at 1.95 Å). O2 has 1 Be at 1.69 Å and 3 Al (1 at 1.87 and 2 at 1.90 Å). O3 has 1 Be at 1.65 Å and 3 Al (1 at 1.90, 1 at 1.92 and 1 at 2.02 Å). The shortest Be–Al distance is 2.52 Å, Al–Al 2.75 Å and Be–Be 3.31 Å.", "Formation energy: −3.105 eV per atom, from hcp Be (space group P6_3/mmc), fcc Al (space group Fm-3m) and O₂ molecules.", "Magnetism: no moments survive from a start with parallel spins.", "Band gap (vdW-DF-cx): 6.36 eV, direct, at Γ."]}, "run_times": {"this_calculation": ["VASP, vdW-DF-cx single point, 2 runs (28 atoms): 56 s (80 k-points) and 80 s (24 k-points, spin-polarised, light settings) on 32 vCPUs (AMD EPYC).", "The learned potential PET-OMat, finite-difference Hessian to precondition DFT's relaxation (28 atoms): 9 s on 4 vCPUs (AMD EPYC).", "VASP, vdW-DF-cx relaxation (28 atoms, 24 k-points, 3 steps): 86 s on 32 vCPUs (AMD EPYC).", "VASP, vdW-DF-cx single point with band energies (28 atoms, 48 k-points, bands at 90 k-points): 2.8 min on 32 vCPUs (AMD EPYC).", "Together these used 3.5 vCPU-hours."]}}